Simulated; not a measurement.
{"formula": "C10H18O2", "space_group": "C2", "property": "Bader charges", "method": {"name": "r²SCAN+rVV10, with Bader's analysis of the density", "program": "our DFT code", "known_error": "In our tests on over 100 crystals, our DFT code's and VASP's mean charges of an element differed by 0.01 e in the median, and by about 0.3 e at most, in perchlorates, where our DFT code's match a calculation with all the electrons."}, "notes": ["Sites are numbered by element in the order of the structure's list, and are given only where an element's atoms differ by 0.05 e or more.", "A Bader charge is not an oxidation state: in a salt it's usually smaller, and in an alloy it also counts how the atoms share the space.", "Our own script averages the atoms' charges, and gives any maximum of the density on a bond between two like atoms of a non-metal or metalloid to those atoms.", "The remaining notes are on the crystal's structure and ground state.", "In a crystal of molecules, the gap in r²SCAN+rVV10 was typically 35 to 45% narrower than by G₀W₀ in our tests."], "structure": {"cell": {"a": 18.263, "b": 5.748, "c": 8.977, "beta": 95.57}, "sites": [["C", "4c", 0.0457, 0, 0.2147], ["C", "4c", 0.0986, 0.5215, 0.612], ["C", "4c", 0.1012, 0.6212, 0.4583], ["C", "4c", 0.1123, 0.8848, 0.4647], ["C", "4c", 0.1145, 0.5312, 0.8904], ["C", "4c", 0.1189, 0.9996, 0.3122], ["C", "4c", 0.1228, 0.6307, 0.7389], ["C", "4c", 0.158, 0.8691, 0.7361], ["C", "4c", 0.1768, 0.9367, 0.5809], ["C", "4c", 0.1793, 0.8937, 0.2277], ["H", "4c", 0.004, 0.095, 0.2698], ["H", "4c", 0.0252, 0.8232, 0.193], ["H", "4c", 0.0515, 0.0833, 0.1073], ["H", "4c", 0.0504, 0.5759, 0.3891], ["H", "4c", 0.0629, 0.9594, 0.5075], ["H", "4c", 0.0736, 0.3503, 0.6195], ["H", "4c", 0.0835, 0.3686, 0.8826], ["H", "4c", 0.0857, 0.6545, 0.9574], ["H", "4c", 0.119, 0.9964, 0.775], ["H", "4c", 0.1347, 0.1815, 0.3344], ["H", "4c", 0.1462, 0.5403, 0.404], ["H", "4c", 0.1677, 0.4973, 0.9531], ["H", "4c", 0.1655, 0.7164, 0.1914], ["H", "4c", 0.1915, 0.1211, 0.5808], ["H", "4c", 0.2101, 0.9284, 0.9372], ["H", "4c", 0.2255, 0.8371, 0.5566], ["H", "4c", 0.2202, 0.1613, 0.1264], ["H", "4c", 0.2316, 0.886, 0.2986], ["O", "4c", 0.1887, 0.0256, 0.0963], ["O", "4c", 0.2238, 0.883, 0.8367]], "relaxed_in": "r²SCAN+rVV10", "starting_structure": "a measured one from the Crystallography Open Database"}, "values": {"mean_charges_e": {"C": 0.1, "H": 0.08, "O": -1.2}, "charges_of_unlike_sites_e": {"C1": -0.02, "C2": -0.07, "C3": 0.01, "C4": 0.05, "C5": -0.02, "C6": 0.06, "C7": -0.05, "C8": 0.52, "C9": 0.02, "C10": 0.5, "H1": -0.02, "H2": 0.0, "H3": 0.02, "H4": 0.02, "H5": -0.02, "H6": 0.01, "H7": 0.02, "H8": 0.02, "H9": 0.01, "H10": -0.01, "H11": 0.01, "H12": 0.04, "H13": 0.03, "H14": 0.0, "H15": 0.64, "H16": 0.0, "H17": 0.64, "H18": 0.01}, "mean_basin_volumes_Å3": {"C": 8.5, "H": 6.2, "O": 15.8}}, "ground_state": {"method": "r²SCAN+rVV10", "program": "our DFT code", "energy_above_hull_meV_per_atom": 111, "magnetic_order": "none"}, "notes_on_the_results": {"notes": ["The basins leave out 3% of the cell, where the density is under 0.001 electrons per bohr³.", "The remaining notes are on the crystal's structure and ground state.", "Its volume ends 5% smaller than in the measured structure from which it began. The calculation leaves out thermal and zero-point expansion."]}, "run_times": {"this_property": ["Our DFT code, r²SCAN+rVV10 single point with Bader charges (60 atoms, 120 k-points): 57 s on 16 vCPUs (Intel Xeon)."]}}